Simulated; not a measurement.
{"formula": "NpCr2Si2C", "space_group": "P4/mmm", "property": "Bader charges", "method": {"name": "r²SCAN, with Bader's analysis of the density", "program": "our DFT code", "known_error": "In our tests on over 100 crystals, our DFT code's and VASP's mean charges of an element differed by 0.01 e in the median, and by about 0.3 e at most, in perchlorates, where our DFT code's match a calculation with all the electrons."}, "notes": ["A Bader charge is not an oxidation state: in a salt it's usually smaller, and in an alloy it also counts how the atoms share the space.", "Our own script averages the atoms' charges, and gives any maximum of the density on a bond between two like atoms of a non-metal or metalloid to those atoms.", "Electrons between the atoms, as in an electride, count as an atom's unless the density has a maximum there.", "The values leave out spin–orbit coupling.", "The remaining notes are on the crystal's structure and ground state.", "A partly filled 5f shell has several states in r²SCAN, and a calculation can end in one that is up to 0.1 eV per atom above the lowest, with another gap and another ranking of the magnetic orders. In our tests, r²SCAN's volumes for metals with moments on uranium, plutonium or americium ran from 6% too small to 15% too large.", "The ground state's moments on neptunium are the spins alone, without the orbital moments that spin–orbit coupling brings. The real moments on neptunium, and their order, may be quite different, and in many such metals they vanish.", "DFT can miss strong correlation in the 5f bands of neptunium, so the real states at the Fermi level may be quite different.", "r²SCAN can give a metal moments that are too large, or that the real one lacks, and can choose the wrong order."], "structure": {"cell": {"a": 3.946, "c": 5.437}, "sites": [["Np", "1a", 0, 0, 0], ["Cr", "2e", 0, 0.5, 0.5], ["Si", "2h", 0.5, 0.5, 0.2198], ["C", "1b", 0, 0, 0.5]], "relaxed_in": "r²SCAN", "starting_structure": "a calculated one, made by putting other elements into a structure from the Materials Project or the Crystallography Open Database and relaxing it with the learned potential PET-OMat"}, "values": {"mean_charges_e": {"Np": 1.47, "Cr": 0.8, "Si": -0.79, "C": -1.48}, "mean_basin_volumes_Å3": {"Np": 19.3, "Cr": 10.0, "Si": 17.3, "C": 10.8}}, "ground_state": {"method": "r²SCAN", "program": "our DFT code", "energy_above_hull_meV_per_atom": 0, "magnetic_order": "ferromagnetic"}, "run_times": {"this_property": ["Our DFT code, r²SCAN single point with Bader charges (6 atoms, 972 k-points, spin-polarised): 76 s on 4 vCPUs (Intel Xeon)."]}}